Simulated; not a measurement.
{"formula": "Sr2AuGe2Si", "space_group": "Fmmm", "property": "orbital make-up of the electronic states", "method": {"name": "r²SCAN, with Löwdin's projections of the states", "program": "our DFT code", "known_error": "In our tests on 61 crystals, our DFT code and VASP agreed within 0.05 eV on a centre and 1 point on a share nine times in ten, but another choice of orbitals often changes a share by 10 to 60% of itself, and typically moves a centre by 0.1 eV, or by 0.3 for an early metal's d and 0.7 for a metal's p."}, "notes": ["Our DFT code projects the states on free atoms' orbitals, made orthogonal by Löwdin's method, and our own script averages over energy, so counts and shares are approximate.", "A shell's centre is the mean energy of the middle 80% of its filled states, over all its element's atoms, and its marks are the means around their 10% and 90% points. Its count includes its share of the bonds, so a formally empty shell has one too.", "Energies are from the Fermi level, and states are counted down to −12 eV, or −17 for Ge 4s, Ge 4p and Si 3p. A shell may have gaps between its marks, so its centre is a mean and needn't be a level. Weight in a distant band can pull a mark far out, and the centre too.", "Densities of states are of both spins, and are converged to about 5%, except beside narrow peaks and in dips. Those at the Fermi level are averaged over about 0.1 eV, so beside a steep edge they take in its tail.", "The rest of the states lies in shells that aren't named, such as most elements' outer s, or in no orbital, as between the atoms. Most metals' empty p shells aren't projected on, so their neighbours' counts and shares take in part of that weight.", "The empty d shell of Sr is projected on for the shares, and not for the counts.", "The d shell of Sr is wide enough to take in part of the neighbours' states, so its weight at the Fermi level can be too high.", "These states are calculated without spin–orbit coupling, which would split Au 5d."], "values": {"filled_shells": {"Au 5d": {"electrons_per_atom": 9.7, "centre_eV": -5.33, "lower_mark_eV": -6.4, "upper_mark_eV": -4.1}, "Ge 4s": {"electrons_per_atom": 1.5, "centre_eV": -9.02, "lower_mark_eV": -11.1, "upper_mark_eV": -3.6}, "Ge 4p": {"electrons_per_atom": 3.4, "centre_eV": -2.97, "lower_mark_eV": -7.1, "upper_mark_eV": -0.8}, "Si 3p": {"electrons_per_atom": 3.4, "centre_eV": -3.09, "lower_mark_eV": -7.5, "upper_mark_eV": -0.7}}, "states_at_the_fermi_level_per_eV_per_atom": 0.13, "mean_states_per_eV_per_atom_in_ranges_from_the_fermi_level": {"−1.5 to 0 eV": 0.33, "−0.3 to 0 eV": 0.23, "0 to 0.3 eV": 0.13, "0 to 1.5 eV": 0.33}, "shares_at_the_fermi_level_percent": {"Sr 4d": 41, "Ge 4p": 33, "Si 3p": 14, "Au 5d": 3, "the rest": 9}, "states_at_the_fermi_level_per_eV_per_atom_of_its_element": {"Sr 4d": 0.16, "Au 5d": 0.026, "Ge 4s": 0.001, "Ge 4p": 0.13, "Si 3p": 0.11}}, "structure": {"cell": {"a": 8.534, "b": 9.311, "c": 14.8}, "sites": [["Sr", "8f", 0.25, 0.25, 0.25], ["Sr", "8h", 0, 0.2501, 0], ["Au", "8i", 0, 0, 0.328], ["Ge", "16n", 0.2454, 0, 0.0835], ["Si", "8i", 0, 0, 0.1646]], "relaxed_in": "r²SCAN", "starting_structure": "a calculated one from the Open Quantum Materials Database"}, "ground_state": {"method": "r²SCAN", "program": "our DFT code", "energy_above_hull_meV_per_atom": 2, "magnetic_order": "none"}, "notes_on_the_results": {"notes": ["Within 1.5 eV of the Fermi level the density of states, per eV and atom and averaged over about 0.1 eV, is highest (0.58) at −0.95 eV. It stays above half of that from −1.18 to −0.53 eV. Within 1.5 eV of the Fermi level it is lowest (0.12) at +0.10 eV."]}, "run_times": {"this_property": ["Our DFT code, r²SCAN single point with density of states, 2 runs (12 atoms, 6×6×6 k-mesh, 12×12×12 k-mesh for the density of states): 37 to 40 s each on 16 vCPUs (AMD EPYC).", "Of these, the runs added for the analysis of the shells (methods run: r²SCAN) used 9.9 vCPU-minutes.", "Of these, the runs added for the analysis of the Fermi level (methods run: r²SCAN) used 11 vCPU-minutes.", "A calculation may also rest on runs that weren't added for it."]}}